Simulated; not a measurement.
{"film": "amorphous In–Ga–Zn oxide (In:Ga:Zn = 1:3:6)", "defect": "one F in place of an O", "series": "F atoms in place of O in amorphous In–Ga–Zn oxide (In:Ga:Zn = 1:3:6), from site to site", "method": "Plane-wave PAW DFT in our DFT code, at the one k-point (¼, ¼, ¼) and at the film's own fixed lattice. r²SCAN found the structures, with the middle of a smooth cutoff at 330 eV in the searches and then at 540 eV. HSE06, DD-PBE0 and HISS are single points at those structures, at 510 eV. DD-PBE0 has 1/ε∞ = 0.288 of exact exchange, by the film's calculated ε∞, and HISS is a double range-separated hybrid. An even number of electrons was relaxed without spin, and then tested for a lower magnetic state in r²SCAN, but not in the hybrids. \"HSE06, relaxed\" is no single point, but has each structure converged again in HSE06. At each charge DFT relaxed starting structures about the site. Where a first round of those gave a form of the wanted sort, with an even number of electrons, a learned potential proposed more. The lowest form of that sort was taken, which needn't be the lowest in the cell. Where hops were searched, it then settled, step by step, into any lower minimum that it reaches with its charge kept, either over less than 0.2 eV or, if that minimum is no hop away, by a way no higher than its lowest hop. The film wasn't annealed about it. At +1 it's the ion F⁻ at the chosen O's site, or within 2.5 Å of it. At −1, r²SCAN searched for a form that traps two further electrons on metals, of which one lies within 4.2 Å of that site or of the ion. Where there is none, or the level (+1/−1) lies over the conduction edge, it's a shallow donor as far as this search shows, and any such trap is at most metastable. Its starts had the ion at or beside its site, so that form and level are for an ion that has had no time to diffuse away. Parting into a neutral vacancy and a distant ion is often lower, and is estimated apart, where both were calculated. That adds the vacancy's formation energy to that of the added ion that is its cell's lowest in r²SCAN, with no interaction or barrier. Charge 0 wasn't searched, since all three traps of one electron that we tested gave it to the band in a larger cell. A formation energy has the Fermi level at the same method's conduction edge, counts F from ½F₂ and O from ½O₂ at rest, and has Kumagai and Oba's correction for a charge's images. A level (q/q′) is the Fermi level at which those charges' lowest forms tie. Unless they say otherwise, levels are counted from the same method's conduction edge in the perfect cell, with its atoms at rest, so a positive one is in the band. The valence edge is that cell's highest filled level, and a level under it means that the holes would rather be in the band. Two charges' forms may lie at different places, and what is calculated from both then includes the energy of that move. The edges are from a 2×2×2 mesh through Γ. Electrons that spread over more than a quarter of the atoms are the band's, and give no value. Atoms' charges and spins, lengths and harmonic wavenumbers are r²SCAN's, the last with all but the defect's own atoms held. A free energy adds the ideal gases, those atoms' modes and an O₂'s spin states, less the chosen O's three modes for each O of the film that those atoms include or replace, and no other change in the film's vibrations or edges. To see whether the glass itself had relaxed, each of r²SCAN's forms was undone and relaxed, which can miss a gain. A form one hop away wasn't, and may include one. It's the end of a hop that was recorded, and others may end lower. In, Ga and Zn count as bonded to O, F or N within 2.65, 2.35 and 2.5 Å, and to Cl within 0.35 more. Two anions are bonded within 2.1 Å, or 2.3 with Cl. A metal's count of O leaves out an added O₂. Its bond to O is broken or made if it passes that length by 0.15 Å on both sides. Coordinates are in Å from the middle of the defect's anions, or from the O that has most of a lone hole, as are a form's distances to the chosen site and to other forms. The film's change leaves out any atom that is added or taken out, with its bonds.", "film's_making": "The film is modelled by 8 cubic, periodic and stoichiometric cells of 154 atoms, with no surface and no hydrogen of their own. A learned potential cooled each from a melt, at 10 K/ps from 1,900 to 700 K, at no pressure. r²SCAN relaxed the cells to zero pressure, though a cube keeps a shear stress of about 1 GPa, and aged them: it put a vacancy (neutral, and +2) or a proton at each O, or a hydride beside each metal atom, relaxed, undid that and relaxed again, and kept any form that was over 0.04 eV lower with no O–O or metal–metal bond. A wider search can still find lower ones. A sputtered or ALD film isn't made so, and its structure may differ.", "known_errors": "At 30 sites of ten such defects in three compositions, r²SCAN's search was repeated with up to twice the starts and other random shakes. Of their 55 forms, 51 kept their energy within 0.05 eV. The other four differed by 0.3 to 0.5 eV (20 to 35% of r²SCAN's mean gap), two each way, so a search can miss a lower form. The two that fell were among the five traps beside F or Cl, so the level (+1/−1) may well be too high, there by 0.15 eV. In cells four times as large, relaxed again in r²SCAN at the lower cutoff and with no new search, 55 formation energies moved by 0.13 eV, and 39 levels by 0.12 (root mean squares; both about 9% of that gap). Those of charged added O, of two holes and of two trapped electrons moved by up to 0.5. At the same structures, 16 r²SCAN levels differed in VASP by 0.04 eV, and 47 formation energies by 0.08 (root mean squares; 3 and 6% of that gap). From each method's conduction edge, 27 two-electron levels of added O, and of N, F or Cl in an O's place, lay on average 0.60 eV higher in r²SCAN than in the RPA with G₀W₀'s edge, and 0.42 higher in HSE06 (20 and 14% of G₀W₀'s gap). DD-PBE0's and HISS's differed from the RPA's by 2 and 4% of it (root mean squares).", "lab_check": "No energy or level of this defect in an amorphous film was compared with a measurement, so those and their trends with composition are unchecked. In crystals, the enthalpies of making ZnF₂ and GaF₃ from their metals' oxides and F₂, with O₂ given off, were compared with measured ones, at 298 K and with r²SCAN's harmonic modes. HSE06's were 2.5% off (0.05 eV for each F; a root mean square), within our bar of 0.2 eV, r²SCAN's and DD-PBE0's 3%, and HISS's 6%. In crystalline In₂O₃ and ZnO, r²SCAN's search found no form that traps further electrons. That agrees with measured films of In₂O₃ and (Mg,Zn)O, in which F is a shallow donor, though most of their F gives no carrier. HSE06's gap of amorphous InGaZnO₄ is 21% under measured ones, and DD-PBE0's and HISS's are 8 to 9% over.", "cell": {"atoms": "In7 Ga21 Zn42 O84", "side_Å": 12.38, "film's_density_g/cm³": 5.44}, "site": "cell 2, site 146 (InGaZn2), an O that was chosen at random, apart from its cell's others, though its defect then led to a lower form of the cell", "that_O_in_the_perfect_film": {"its_metals_(and_how_many_O_each_has)": "Ga at 1.92 Å (5 O), Zn at 2.03 Å (4 O), Zn at 2.03 Å (5 O), In at 2.21 Å (5 O)", "Bader_charge_e": -1.3, "electron's_potential_energy_over_the_mean_at_O_eV": 0.11, "atoms_within_3.5_Å_of_it_xyz": "O 0.00 0.00 0.00; Ga -0.23 -1.05 1.60; Zn -1.91 -0.21 -0.65; Zn 1.36 -1.13 -1.01; In 1.47 1.64 0.16; O 1.61 -1.69 0.95; O -2.16 -0.61 1.37; O -1.86 1.36 -1.75; O 2.76 0.35 -1.09; O 0.86 1.99 2.10; O 0.72 -0.50 -2.98; O 0.50 2.92 -1.14; Ga -1.31 2.79 -0.81; O 0.29 -0.76 3.32; O -1.67 2.82 1.00; Zn -0.86 0.67 -3.30; O -0.64 -2.93 1.76; Zn -2.66 1.12 1.96"}, "cell's_gap_eV": {"r²SCAN": 1.52, "HSE06": 2.73, "DD-PBE0": 3.81, "HISS": 3.64, "HSE06, relaxed": 2.77}, "calculated_static_permittivity_in_the_correction": 11.7, "charges": [{"charge": "+1", "starting_structures": "26", "it_is": "a fluoride ion", "its_anions": [{"atom": "F", "its_metals_(and_how_many_O_each_has)": "Zn at 2.08 Å (4 O), Zn at 2.11 Å (3 O), Zn at 2.13 Å (4 O)", "Bader_charge_e": -0.8}], "from_the_chosen_site_Å": 2.22, "film's_change": {"furthest_move": "O by 0.77 Å", "move_over_0.5_Å": "1 O and 1 In", "bonds_made": "1 In–O"}, "atoms_within_3.5_Å_xyz": "F 0.00 0.00 0.00; Zn -1.24 -1.43 -0.87; Zn -1.49 1.49 0.09; Zn 1.95 0.83 -0.24; O -2.41 0.22 -0.96; O 1.94 0.66 1.75; Ga 0.28 0.76 2.65; O 2.42 -0.86 -1.06; O -1.43 1.35 2.12; O -0.02 -1.09 2.71; O 1.45 1.44 -2.13; O -0.61 2.98 -0.58; O -1.44 -2.89 0.34; Zn 1.85 -1.55 2.41", "its_own_atoms'_wavenumbers_cm⁻¹": [357, 247, 190], "formation_energy_eV": {"r²SCAN": -1.3, "HSE06": -1.09, "DD-PBE0": -0.66, "HISS": -0.75, "HSE06, relaxed": -1.06}, "of_which_the_images'_correction_in_r²SCAN_eV": 0.11, "to_add_for_a_free_energy_eV": {"against": "1 bar of F₂ and 0.2 bar of O₂", "100 °C": -0.08}}, {"charge": "−1", "starting_structures": "43, of which 28 shared their charge with a band, or had no bond to hold it", "it_is": "a fluoride ion, with two electrons trapped near it", "its_anions": [{"atom": "F", "its_metals_(and_how_many_O_each_has)": "Zn at 2.08 Å (3 O), Zn at 2.14 Å (4 O), Zn at 2.19 Å (3 O)", "Bader_charge_e": -0.81}], "trapped_electrons": {"of_the_highest_filled_level": "In with 4 O has 24% (and gains 0.79 e), Ga with 4 O has 9% (and gains 0.22 e)", "closest_of_those_metals": "In–Ga at 3.04 Å, against 3.49 in the perfect film"}, "from_the_chosen_site_Å": 2.13, "film's_change": {"furthest_move": "O by 0.62 Å", "move_over_0.5_Å": "1 O"}, "atoms_within_3.5_Å_xyz": "F 0.00 0.00 0.00; Zn -1.27 -1.43 -0.80; Zn 2.01 0.67 -0.30; Zn -1.54 1.56 0.08; Ga 0.36 0.82 2.40; O -2.39 0.20 -0.96; O 2.14 0.25 1.70; O 2.38 -1.02 -1.13; O -0.07 -1.02 2.65; O -1.50 1.32 2.08; O 1.41 1.35 -2.19; O -1.38 -2.95 0.34; O -0.89 3.11 -0.72; Zn 1.83 -1.57 2.39", "its_own_atoms'_wavenumbers_cm⁻¹": [341, 214, 190], "trapped_electrons'_Kohn–Sham_level_from_the_conduction_edge_eV": {"r²SCAN": -0.01, "HSE06": -0.52, "DD-PBE0": -1.41, "HISS": -0.91, "HSE06, relaxed": -0.72}, "formation_energy_eV": {"r²SCAN": 0.29, "HSE06": 0.04, "DD-PBE0": -0.38, "HISS": -0.16, "HSE06, relaxed": 0.0}, "of_which_the_images'_correction_in_r²SCAN_eV": 0.11, "to_add_for_a_free_energy_eV": {"against": "1 bar of F₂ and 0.2 bar of O₂", "100 °C": -0.08}}], "between_the_charges'_forms_in_r²SCAN_Å": {"+1 and −1": 0.1}, "levels_from_the_conduction_edge_eV": {"(+1/−1)": {"r²SCAN": 0.8, "HSE06": 0.57, "DD-PBE0": 0.14, "HISS": 0.3, "HSE06, relaxed": 0.53}}, "stablest_of_these_charges_at_the_conduction_edge,_before_any_hop": {"r²SCAN": "+1", "HSE06": "+1", "DD-PBE0": "+1", "HISS": "+1", "HSE06, relaxed": "+1"}, "those_methods_agree_on_it": true, "notes": ["Adding this defect and undoing it lowered the cell by 0.43 eV in r²SCAN, so the search began again from the lower cell, in which the chosen O may have moved, and all values are counted from that.", "At charge −1 the ion lies 2.1 Å from its site, so that form may be better seen as an added ion near a neutral vacancy.", "At charge −1, in r²SCAN, the highest filled level lies over the conduction edge or within 0.3 eV of it, so in a larger cell the band may take its electrons.", "In r²SCAN, HSE06, DD-PBE0, HISS and relaxed HSE06 it's a shallow donor here, unless the ion can leave its site behind, and this form at −1 is at most metastable."], "note_on_the_runs": "A run of rough relaxations has up to four, with the time of all and the steps of the longest.", "run_times": ["rough r²SCAN relaxations of a search, in our DFT code, 66 runs (154 atoms): 47 to 2,332 s each on 4 vCPUs (AMD EPYC, AMD EPYC 9755, Intel Xeon).", "relaxations with a learned potential, and not DFT, 2 runs (154 atoms): 6 to 9 s each on one shared H100.", "r²SCAN relaxation and single point, in our DFT code, 5 runs (154 atoms): 161 to 325 s each on 8 vCPUs (AMD EPYC, AMD EPYC 9755).", "single points in HSE06, DD-PBE0, HISS, with the search for lower states, in our DFT code, 5 runs (154 atoms): 35 to 60 s each on one H100.", "HSE06 relaxation and single point, in our DFT code, 5 runs (154 atoms): 21 to 30 s each on one H100.", "r²SCAN force constants by finite differences, in our DFT code, 6 runs (154 atoms): 149 to 306 s each on 8 vCPUs (AMD EPYC, AMD EPYC 9755, Intel Xeon 6975P-C).", "the molecule F₂ in each method, with its modes, in our DFT code (2 atoms): 238 s on 8 vCPUs (AMD EPYC 9755).", "the molecule O₂ in each method, in our DFT code (2 atoms): 270 s on 8 vCPUs (AMD EPYC).", "rough r²SCAN relaxations of a search, in our DFT code (154 atoms): 44 s on 8 vCPUs (AMD EPYC).", "single points in r²SCAN, HSE06, DD-PBE0, HISS, with the search for lower states, in our DFT code (154 atoms): 97 s on one H100.", "single points in HSE06, with the search for lower states, in our DFT code (154 atoms): 39 s on one H100.", "r²SCAN relaxation and single point, in our DFT code (154 atoms): 11 s on one H200."]}